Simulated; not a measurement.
{"formula": "MgPt2In", "space_group": "P4/mmm", "property": "electric field gradients and quadrupole couplings", "method": {"name": "r²SCAN", "program": "dft", "known_error": "These runs use's own PAW data, which differ from the ground state's."}, "notes": ["The gradients are for atoms at rest. Vzz is the tensor's principal value of largest size. A coupling is the size of eQVzz/h, for the isotope's tabulated quadrupole moment Q (Stone, IAEA, INDC(NDS)-0833, 2021).", "Spin–orbit coupling is left out, which can move the gradients at and beside Pt and In. In our tests it moved some heavy elements' by next to nothing, and Bi's in Bi₂Se₃ by over half.", "We haven't compared a gradient at Pt with measurement, so the known error doesn't cover it."], "caution": "Some of these results are doubtful; see the notes after them.", "values": {"sites": {"Mg": {"Vzz_1e21_V_per_m2": -0.98, "asymmetry": 0.0, "isotope": "25Mg", "quadrupole_coupling_size_MHz": 4.73, "highest_NQR_line_MHz": 1.42}, "Pt": {"Vzz_1e21_V_per_m2": 12.5, "asymmetry": 0.49, "Vzz_axis": "along c"}, "In": {"Vzz_1e21_V_per_m2": -2.08, "asymmetry": 0.0, "isotope": "115In", "quadrupole_coupling_size_MHz": 38.8, "highest_NQR_line_MHz": 6.47}}}, "structure": {"cell": {"a": 4.185, "c": 3.77}, "sites": [["Mg", "1a", 0, 0, 0], ["Pt", "2e", 0, 0.5, 0.5], ["In", "1c", 0.5, 0.5, 0]], "relaxed_in": "r²SCAN", "starting_structure": "a calculated one from the Alexandria database"}, "ground_state": {"method": "r²SCAN", "program": "dft", "energy_above_hull_meV_per_atom": 20, "magnetic_order": "none"}, "notes_on_the_results": {"notes": ["By Löwdin's projections in the DFT code, Pt's d orbitals hold 9.20 electrons, and dxy + dx²−y² − (dxz + dyz)/2 − dz² is −0.05, with z along the axis of Vzz. These counts move charge from anions to cations, so they compare only between sites with like neighbours, and to about 0.03 electron. A positive imbalance makes Vzz more positive, but uneven p orbitals, which aren't counted, often outweigh it.", "The gradient at Pt is what is left of large parts that cancel.", "At Mg and In, a coarser mesh of k-points may change the gradient by up to a quarter, or by 0.04 × 10²¹ V/m² where it is small.", "The remaining notes are on the crystal's structure and ground state.", "The crystal's relaxation began in space group Cmmm with 4 atoms in the primitive cell, and ended within 0.03 Å of the higher symmetry of space group P4/mmm.", "Learned potentials relaxed some other structures of this formula and put them higher, and DFT didn't calculate them, so one may still be lower."]}, "run_times": {"this_property": ["r²SCAN single point with electric field gradients (4 atoms, 15,162 k-points): 2.1 min on 4 vCPUs (Intel Xeon).", "r²SCAN single point with electric field gradients on a coarser k-mesh as a check (4 atoms, 5,880 k-points): 31 s on 4 vCPUs (Intel Xeon).", "r²SCAN single point (4 atoms, 3,146 k-points): 20 s on 4 vCPUs (AMD EPYC).", "Together these used 12 vCPU-minutes."]}}